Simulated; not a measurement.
{"formula": "La2MoO6", "space_group": "I-42m", "property": "spin–orbit splittings at the band edges", "method": {"name": "r²SCAN with spin–orbit coupling", "program": "dft", "known_error": "In our tests on 11 semiconductors with no atom heavier than tellurium, r²SCAN's split-off energies were typically 5% under the measured ones (in Carrier and Wei, arXiv:cond-mat/0403409), while its gaps are usually too narrow, and its spin splittings have had only one test against measurement (Sakano et al., arXiv:1205.3005)."}, "notes": ["The bands, and so the gap, were made self-consistent with spin–orbit coupling, with no atom moved.", "Coordinates of k are in the reciprocal axes of the conventional cell.", "The remaining notes are on the crystal's structure and ground state.", "A real form can lie above another if it is made at high pressure or temperature. DFT can also misrank two forms, as r²SCAN puts rutile above anatase, and hcp Co above bcc.", "In a wide-gap oxide of Ti, V, Nb, Ta, Mo or W, the gap in r²SCAN is typically 0 to 15% below the measured edge of absorption, by our tests."], "caution": "The crystal's structure or ground state is in some doubt; see the notes after the results.", "values": {"r²SCAN_gap_without_the_coupling_eV": 3.97, "r²SCAN_gap_with_the_coupling_eV": 3.97, "valence_top_at": "near k = (0.28, 0.28, 0)", "conduction_bottom_at": "zone-boundary point k = (0, 0, 1)", "valence_spin_splitting_meV": 0, "conduction_spin_splitting_meV": 0, "conduction_spin_splitting_coefficient_α_eV_Å": "under 0.05"}, "measured": ["Measured: band gap 3.65 eV (powder, absorption edge from reflection spectrum)."], "structure": {"cell": {"a": 4.288, "c": 16.214}, "sites": [["La", "4e", 0, 0, 0.3202], ["Mo", "2a", 0, 0, 0], ["O", "4d", 0, 0.5, 0.25], ["O", "8i", 0.231, 0.231, 0.0662]], "relaxed_in": "r²SCAN", "starting_structure": "a calculated one from the Materials Project"}, "ground_state": {"method": "r²SCAN", "program": "dft", "energy_above_hull_meV_per_atom": 84, "magnetic_order": "none"}, "notes_on_the_results": {"notes": ["Without the coupling, neither edge is a threefold level that lies clear of the other bands, so no split-off energy is given.", "Spins at the valence edge: the band's two branches lie within 1 meV of each other. The edge is a valley away from the k-points at which time reversal makes them meet, so it has no Rashba coefficient.", "Spins at the conduction edge: the band's two branches lie within 1 meV of each other. Near the zone-boundary point k = (0, 0, 1) they have no splitting that is linear in k, or one with a coefficient under 0.05 eV Å.", "The remaining notes are on the crystal's structure and ground state.", "The crystal lies 84 meV per atom above another structure of this formula, one from the Materials Project in space group I4_1/acd."]}, "run_times": {"this_property": ["r²SCAN+SOC single point with band energies (9 atoms, 64 k-points, with a search for the band edges): 57 s on 16 vCPUs (AMD EPYC)."]}}